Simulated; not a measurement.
{"property": "capture of carriers at a defect's level", "host": "monoclinic HfO₂", "formula": "HfO2", "space_group": "P2_1/c", "defect": "Al on a site of Hf next to S on a site of O", "symbol": "Al_Hf–S_O", "level": "(+1/0)", "lies_on": "site 2 of O's 2 kinds (3 Hf at a mean 2.08 Å in the crystal)", "series": ["Capture at the levels of Al_Hf–S_O in monoclinic HfO₂", "Capture at the (+1/0) level of Al_Hf in monoclinic HfO₂, alone and with a neighbouring defect", "Capture at the (+1/0) level of S_O in monoclinic HfO₂, alone and with a neighbouring defect"], "method": "Every value is calculated by DFT, and not measured, in our plane-wave PAW DFT code. Each is under its method's name: the screened hybrid HSE06; DD-r²SCAN, which is r²SCAN with a share of 1/ε∞ = 0.22 of unscreened exact exchange; the middle-range hybrid HISS; or plain r²SCAN, whose gap is too narrow. The cell has 144 sites, on r²SCAN's lattice, with one mean-value k-point and smooth cutoffs centred on 510 eV (HSE06 and HISS) and 540 eV (DD-r²SCAN and r²SCAN). Each charge's start came from a search of many sites, shapes and spins in r²SCAN and HSE06, on an earlier build. HSE06 relaxed those starts. To find two states that a downhill path joins, one charge's structure is then given the other charge and relaxed. Each method relaxed both states at those spins, and followed each along the line through the minima, with closed shells kept unpolarised. Lower electronic states were searched for at both minima's structures, and not at the other points. The points take a looser SCF tolerance than the default, which moved a test's energy by under 0.2 meV. Where the carrier leaves its orbital on the defect, the difference of the two curves is extended as a straight line. Levels have Kumagai and Oba's correction (Phys. Rev. B 89, 195205), and count from that method's own band edges. The ions beyond the cell are added, as a second vibration that a point charge displaces, to the relaxation energies, Huang–Rhys factors, light, barriers and cross-sections. Cross-sections follow Alkauskas, Yan and Van de Walle (Phys. Rev. B 90, 075202), on each method's anharmonic curves. All take HSE06's electron–phonon coupling with the bands within 26 meV of the edge, uncorrected for the cell's charge, and a point charge's Sommerfeld factor at HSE06's harmonic mean mass. That analysis is by our own code. There is no spin–orbit coupling, dispersion term, vibrational entropy or narrowing of the gap by vibrations.", "lab_check": {"result": "This kind missed most of the marks that were set before it was compared with measurements. Only its levels passed. The figures are HSE06's, mostly for Si, Ge and GaN, and no gate oxide or silicon nitride was checked.", "levels": "Passed in HSE06 and DD-r²SCAN, and missed in the other two. 55 of 57 were found, and missed by 0.13 eV on average (10% of the gap), and by up to 0.67. DD-r²SCAN's missed by 0.13, HISS's by 0.18 and r²SCAN's by 0.28. Differences within a host missed by 0.14 eV, which is 90% of their mean size, though those over 0.2 eV had the right sign in 93% of pairs. The only three in oxides (Ga₂O₃ and ZnO) were all about 0.4 eV too shallow (34 to 71% of their depth). HSE06's gaps of GaN and AlN are 8% too narrow, and the other hybrids' 5 to 16% too wide. Oxides' gaps may be further off.", "relaxation_energies": "Missed. 20 were too large by 0.17 eV on average (53% of the measured mean), as an offset and not a factor, and the other hybrids' were larger still. In GaN about 0.07 eV of that comes from how the measured ones are defined. Changes within a host were good to 28%, and those over 0.1 eV had the right sign in 96% of pairs. Ten phonon energies were 37% too low, largely as they leave out the ions beyond the cell.", "light": "Missed. All 16 energies were too low, by 0.45 eV on average (17%; DD-r²SCAN's missed by 12% and HISS's by 11%) and by up to 1.3 in ZnO, though changes over 0.2 eV within a host all had the right sign. Ten widths in GaN were within 11% on average, but their order was unreliable.", "cross_sections": "Missed badly. 30 of 44 got a value. The 16 that release under three times their relaxation energy were off by a median factor of 10, and by up to 10⁵. The other 14 were off by a median factor of about 6,000, and by up to 10¹⁰ or more, nearly all too low, as were all 7 at attractive centres.", "barriers": "Missed. The cross-sections' own had a value for only 11, which missed by 0.02 eV on average, or as much as their size. Of the 16 classical barriers on the curves, 8 were under 0.1 eV, and the rest were 0.12 to 2.3 eV. So a high barrier or a small cross-section here doesn't show that the real capture is slow."}, "known_error": "A random sample, of 69 levels of 25 defects, was repeated in HSE06 in a cell about twice as large, at one k-point. In gaps over 2 eV the levels moved by 0.3% of the gap on average, the relaxation energies by 1.5% of their mean and the barriers by 5% of theirs. In narrower gaps those were 1.3%, 7% and 27%, the last mostly in a few cases. Cross-sections typically moved under twofold, but at worst by over 10⁵ (in Ge). By the later, fuller set of those repeats, about one in nine distances between the minima, and one in seven Huang–Rhys factors, moved by 10% or more. Searching 26 crossings in all coordinates changed their barriers by about 20% of their mean, and lowered 5 by over 0.1 eV. In a small cell, VASP's HSE06 repeated 172 sums of the two relaxation energies to 0.3% of their mean in the wider gaps, and to 0.5% in the narrower. In one more it ended in another electronic state, and was 55% higher. A barrier that rests on an extended curve is rough. Searching 61 defects again, with three times the random moves, found a lower state at 7 of their 183 stable charges (4%).", "definitions": "Q is the mass-weighted distance along the straight line from the higher charge's minimum (x = 0) to the lower's (x = 1). A charge's relaxation energy is its energy at the other's structure above its own minimum. Its phonon energy is from the cell's curvature along Q about that minimum, and its Huang–Rhys factor counts the phonons in its relaxation. A barrier on the curves is the least classical energy at which the two states meet, with the carrier at its band's edge. Tunnelling or a crossing off the line can make a real activation energy far lower, and a repulsive centre's field adds to it. Marcus's is (released − λ)²/4λ, for the mean relaxation energy λ, where the two are within twofold. A capture is inverted if it releases more than the final charge's relaxation energy. Light's energies are vertical ones, between the level and that band's edge. They're given where they lie in the gap and both charges keep the carrier on the defect, and don't show that it glows. A width is at half height, for a Gaussian. It takes one vibration along the line for all those in the cell, and so is narrower than they would give wherever soft and stiff ones both take part. A cross-section is for direct capture by many phonons alone, into one final structure, and is the coefficient over √(3kT/m), with the density-of-states mass. It leaves out capture through excited or hydrogen-like states, other vibrations, Auger capture and light, so a real one can be far larger. The carrier is taken to be in its band, though many oxides trap holes by themselves. A host's atom between the sites, with an empty site beside it, has sometimes just swung aside by about 1 Å, with its bonds whole. A small v is a vacancy.", "notes_with_values_in_HSE06_unless_they_name_another_method": ["In this host HSE06 traps a hole with no defect, about 0.11 eV from its band's edge. So a defect binds one only by as much as its level is deeper than that.", "Some of these results are doubtful; see the notes after them."], "band_gap_eV": {"HSE06": 5.72, "DD-r²SCAN": 6.58, "HISS": 6.58, "r²SCAN": 4.59}, "level_above_valence_band_eV": {"HSE06": 2.74, "DD-r²SCAN": 3.1, "HISS": 3.41, "r²SCAN": 1.76}, "distance_between_the_minima_u½Å": {"HSE06": 4.59, "DD-r²SCAN": 4.54, "HISS": 4.56, "r²SCAN": 4.67}, "longest_move_of_an_atom_Å": {"HSE06": 0.52, "DD-r²SCAN": 0.52, "HISS": 0.52, "r²SCAN": 0.53}, "part_of_each_relaxation_energy_from_ions_beyond_the_cell_eV": 0.28, "states": [{"charge": 1, "net_spin_μB": 0, "structure_in_HSE06": "One S lies between the sites, with 1 O at 1.68 Å, 1 Al at 2.22 Å and 4 Hf at 2.74 to 3.12 Å. One Al lies 0.83 Å from a 7-fold site of Hf, with 3 O at 1.73 to 1.77 Å and 1 S at 2.22 Å. A 3-fold site of O is empty, 1.00 Å from the S and 2.66 Å from the Al. Those two atoms are 2.22 Å apart.", "relaxation_energy_eV": {"HSE06": 2.36, "DD-r²SCAN": 2.45, "HISS": 2.73, "r²SCAN": 1.9}, "phonon_energy_meV": {"HSE06": 39, "DD-r²SCAN": 40, "HISS": 41, "r²SCAN": 38}, "Huang_Rhys_factor": {"HSE06": 57.0, "DD-r²SCAN": 58.0, "HISS": 63.0, "r²SCAN": 46.0}}, {"charge": 0, "net_spin_μB": 1, "structure_in_HSE06": "One S lies 0.71 Å from a 3-fold site of O, with 1 Al at 2.25 Å, 4 O at 2.28 to 2.90 Å and 3 Hf at 2.56 to 3.02 Å. One Al lies 0.67 Å from a 7-fold site of Hf, with 4 O at 1.75 to 2.08 Å and 1 S at 2.25 Å. Those two atoms are 2.25 Å apart.", "relaxation_energy_eV": {"HSE06": 2.3, "DD-r²SCAN": 2.39, "HISS": 2.43, "r²SCAN": 2.26}, "phonon_energy_meV": {"HSE06": 30, "DD-r²SCAN": 31, "HISS": 31, "r²SCAN": 28}, "Huang_Rhys_factor": {"HSE06": 71.0, "DD-r²SCAN": 72.0, "HISS": 73.0, "r²SCAN": 75.0}}], "electron_capture": {"reaction": "Al_Hf–S_O(+1) + e⁻ → Al_Hf–S_O(0)", "centre": "attractive", "energy_released_eV": {"HSE06": 2.98, "DD-r²SCAN": 3.48, "HISS": 3.16, "r²SCAN": 2.82}, "barrier_rests_on_an_extended_curve_in": "r²SCAN", "barrier_on_the_curves_eV": {"r²SCAN": 0.07}, "Marcus's_barrier_eV": {"HSE06": 0.05, "DD-r²SCAN": 0.12, "HISS": 0.03, "r²SCAN": 0.07}, "emitted_light_eV": {"HSE06": 0.68, "DD-r²SCAN": 1.09, "HISS": 0.73, "r²SCAN": 0.57}, "its_width_at_0_K_eV": {"DD-r²SCAN": 0.6}, "absorbed_light_that_frees_the_carrier_eV": {"HSE06": 5.34, "DD-r²SCAN": 5.93, "HISS": 5.89}, "doubts_on_the_cross_section": "With the coupling at Al_Hf–S_O(+1) instead, HSE06 gives 5.3e-17 cm². An attractive centre often captures much faster through its hydrogen-like states.", "direct_multiphonon_cross_section_at_300_K_cm²": {"HSE06": 5.7e-16, "DD-r²SCAN": 1.3e-17, "HISS": 4.1e-16, "r²SCAN": 1.5e-15}, "its_range_among_the_hybrids_in_decades": 1.6, "in_HSE06": {"coupling_eV_per_u½Å": 0.0041, "coupling_taken_at": "Al_Hf–S_O(0)", "Sommerfeld_factor_at_300_K": 10.0, "coefficient_at_300_K_cm³_per_s": 5.4e-09, "cross_section_cm²": {"150 K": 7e-16, "450 K": 6.1e-16}, "its_activation_energy_near_300_K_eV": 0.0}}, "hole_capture": {"reaction": "Al_Hf–S_O(0) + h⁺ → Al_Hf–S_O(+1)", "centre": "neutral", "energy_released_eV": {"HSE06": 2.74, "DD-r²SCAN": 3.1, "HISS": 3.41, "r²SCAN": 1.76}, "barrier_on_the_curves_eV": {"HSE06": 0.03, "HISS": 0.09, "r²SCAN": 0.01}, "Marcus's_barrier_eV": {"HSE06": 0.02, "DD-r²SCAN": 0.05, "HISS": 0.07, "r²SCAN": 0.01}, "emitted_light_eV": {"HSE06": 0.38, "DD-r²SCAN": 0.65, "HISS": 0.69}, "absorbed_light_that_frees_the_carrier_eV": {"HSE06": 5.04, "DD-r²SCAN": 5.49, "HISS": 5.84, "r²SCAN": 4.02}, "direct_multiphonon_cross_section_at_300_K_cm²": {"HSE06": 2.5e-15, "DD-r²SCAN": 4.2e-16, "HISS": 5.1e-16, "r²SCAN": 6.1e-15}, "its_range_among_the_hybrids_in_decades": 0.8, "in_HSE06": {"coupling_eV_per_u½Å": 0.009, "coupling_taken_at": "Al_Hf–S_O(+1)", "Sommerfeld_factor_at_300_K": 1.0, "coefficient_at_300_K_cm³_per_s": 1.7e-08, "cross_section_cm²": {"150 K": 2.8e-15, "450 K": 2.4e-15}, "its_activation_energy_near_300_K_eV": 0.0}}, "agreement_between_methods": {"the_level_lies": {"in the gap's lower half": "HSE06, DD-r²SCAN and r²SCAN", "in the gap's upper half": "HISS"}, "the_lower_barrier_on_the_curves_is": {"the hole's": "HSE06, DD-r²SCAN and r²SCAN", "neither, within 0.05 eV or both too high": "HISS"}, "the_electron's_capture_is": {"inverted": "HSE06, DD-r²SCAN, HISS and r²SCAN"}, "the_hole's_capture_is": {"inverted": "HSE06, DD-r²SCAN and HISS", "not inverted": "r²SCAN"}, "range_of_λ_among_the_hybrids_as_percent_of_its_mean": 10}, "atoms_in_HSE06": {"orbital_that_takes_the_carrier": "By Löwdin's projections at x = 0.4 and one k-point, which can make like atoms differ, it has 39% on S1 (mostly p), 26% on O1 (mostly p) and 12% on Hf2 (mostly d), and 1% on the half of the atoms that is furthest from the defect.", "bonds_and_near_distances_that_change_most_Å_from_+1_to_0": ["O1–S1 1.676 → 2.277", "O1–Al1 2.589 → 2.084", "Hf2–S1 3.072 → 2.713", "Hf4–S1 3.316 → 3.526", "Hf1–S1 2.737 → 2.558", "O9–Hf3 2.130 → 2.244"], "columns": "atom | place at x = 0, in Å from the defect's middle | move to x = 1, in Å | moments at x = 0 and 1, in μB | Bader charges likewise", "nearest_atoms": ["S1 | 0.03 0.65 0.33 | 0.07 0.18 -0.28 | 0.00 0.42 | -0.24 -0.94", "Al1 | -0.55 -1.49 0.19 | -0.02 0.20 0.22 | 0.00 0.01 | 2.53 2.55", "O1 | 0.29 0.23 1.94 | -0.28 -0.42 0.15 | 0.00 0.33 | -1.26 -1.24", "O2 | 1.07 -1.94 0.59 | -0.01 0.01 -0.02 | 0.00 0.00 | -1.50 -1.49", "O3 | -1.31 -2.17 -1.22 | 0.02 0.10 0.11 | 0.00 0.00 | -1.54 -1.52", "O4 | -1.67 -2.19 1.37 | -0.06 -0.05 0.04 | 0.00 0.00 | -1.53 -1.52", "Hf1 | 2.36 1.97 -0.22 | 0.00 0.01 0.00 | 0.00 0.02 | 2.71 2.70", "Hf2 | -0.31 1.56 -2.58 | 0.01 -0.02 0.04 | 0.00 0.08 | 2.73 2.71", "O5 | 1.45 2.49 -2.03 | 0.03 0.03 -0.04 | 0.00 0.02 | -1.38 -1.37", "O6 | -1.77 0.50 -1.60 | -0.15 0.05 -0.08 | 0.00 0.04 | -1.37 -1.35", "O7 | -2.46 0.57 1.39 | 0.03 -0.07 -0.10 | 0.00 0.00 | -1.38 -1.39", "O8 | 0.92 0.00 -3.09 | 0.01 0.00 -0.01 | 0.00 0.00 | -1.37 -1.37", "Hf3 | -1.19 1.55 2.83 | 0.07 -0.09 -0.09 | 0.00 0.00 | 2.77 2.77", "Hf4 | 1.91 -1.16 2.38 | -0.06 0.00 0.00 | 0.00 0.01 | 2.77 2.77", "O9 | -2.18 3.02 4.01 | 0.02 0.00 -0.03 | 0.00 0.00 | -1.40 -1.41"]}, "curves_in_HSE06": {"columns": "x | Q in u½Å | the cell's energy in eV above its own minimum, of Al_Hf–S_O(+1) | of Al_Hf–S_O(0). Brackets mark a point that the curve leaves out, as one charge's electrons are changing their state there or before it, and a dash one that wasn't obtained.", "points": ["-0.73 | -3.35 | 2.581 | –", "-0.55 | -2.51 | 1.408 | –", "-0.37 | -1.71 | 0.621 | (3.590)", "-0.21 | -0.96 | 0.183 | 2.883", "0.00 | 0.00 | 0.000 | 2.017", "0.20 | 0.92 | 0.136 | 1.327", "0.40 | 1.84 | 0.484 | 0.766", "0.60 | 2.76 | 0.963 | 0.347", "0.80 | 3.68 | 1.508 | 0.088", "1.00 | 4.59 | 2.074 | 0.000", "1.25 | 5.76 | 2.789 | 0.144", "1.51 | 6.96 | (3.526) | 0.603", "1.78 | 8.19 | (4.377) | 1.369", "2.10 | 9.63 | – | 2.746"]}, "host_crystal": {"primitive_cell_Å": ["5.1136 0.0000 -0.0068", "0.0000 5.1816 0.0000", "-0.8647 0.0000 5.2237"], "supercell_matrix": [[-1, 2, -1], [1, 2, 1], [2, -1, -1]], "nearest_image_Å": 12.4, "means_over_directions_in_r²SCAN": {"optical_permittivity": 4.55, "static_permittivity": 17.6, "mean_longitudinal_optical_phonon_meV": 83}, "masses_of_one_band_and_valley_in_HSE06": {"electron": {"density_of_states": 1.6, "harmonic_mean": 1.3}, "hole": {"density_of_states": 3.1, "harmonic_mean": 2.7}}}, "notes_on_the_results": {"notes_with_values_in_HSE06_unless_they_name_another_method": ["Al_Hf–S_O(+1) is never the lowest charge (a negative U), by at least 0.31 eV: +3 and -1 are equal at 2.41 eV from the valence band's edge, though their lowest states and its own aren't all on one kind of site.", "At the other charge's structure Al_Hf–S_O(+1) has a lower electronic state than the one whose values are given: by 0.07 eV in HSE06 (net spin 0 μB), 0.15 eV in DD-r²SCAN (net spin 0 μB) and 0.13 eV in HISS (net spin 0 μB).", "Al_Hf–S_O(0) is never the lowest charge (a negative U), by at least 0.64 eV: +3 and -1 are equal at 2.41 eV from the valence band's edge, though their lowest states and its own aren't all on one kind of site."]}, "run_times": ["HSE06 relaxation and search for lower electronic states in our DFT code, 3 runs (144 atoms): 34 to 45 s each on one H100.", "HSE06 in our DFT code: both charges' relaxations, the points of both curves, and the searches for lower electronic states (144 atoms): 259 s on one H100.", "HSE06 relaxation of the perfect supercell, and band edges in the primitive cell, in our DFT code (144 atoms): 19 s on one H200.", "HSE06 electron–phonon couplings with the band edges in our DFT code (144 atoms): 155 s on one H100.", "DD-r²SCAN in our DFT code: both charges' relaxations, the points of both curves, and the searches for lower electronic states (144 atoms): 358 s on one H100.", "DD-r²SCAN relaxation of the perfect supercell, and band edges in the primitive cell, in our DFT code (144 atoms): 17 s on one H200.", "HISS in our DFT code: both charges' relaxations, the points of both curves, and the searches for lower electronic states (144 atoms): 377 s on one H100.", "HISS relaxation of the perfect supercell, and band edges in the primitive cell, in our DFT code (144 atoms): 49 s on one H200.", "r²SCAN in our DFT code: both charges' relaxations, the points of both curves, and the searches for lower electronic states (144 atoms): 1,736 s on 32 vCPUs (AMD EPYC 9755).", "r²SCAN relaxation of the perfect supercell, and band edges in the primitive cell, in our DFT code (144 atoms): 20 s on 32 vCPUs (AMD EPYC)."]}